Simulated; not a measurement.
{"formula": "YPdAsO", "space_group": "P4/nmm", "property": "band gap", "method": {"name": "HSE06, without phonons or spin–orbit coupling", "program": "dft", "known_error": "In our tests HSE06 closed several narrow gaps, of up to 0.3 eV, and an optical one of 0.75 eV. A zero can also be false where the real crystal has a lower symmetry."}, "notes": ["The calculation keeps the crystal's symmetry, so it could miss a gap that needs orbitals or charges to order, or atoms to pair."], "values": {"band_gap_eV": 0.0}, "structure": {"origin_choice": 2, "cell": {"a": 4.081, "c": 8.064}, "sites": [["Y", "2c", 0.25, 0.25, 0.3733], ["Pd", "2a", 0.75, 0.25, 0], ["As", "2c", 0.25, 0.25, 0.8258], ["O", "2b", 0.75, 0.25, 0.5]], "relaxed_in": "r²SCAN", "starting_structure": "a calculated one from the Open Quantum Materials Database"}, "ground_state": {"method": "r²SCAN", "program": "dft", "energy_above_hull_meV_per_atom": 77, "band_gap_eV": 0.0, "magnetic_order": "none"}, "run_times": {"this_property": ["HSE06 single point with band energies (8 atoms, 128 k-points, bands at 6 k-points): 24 s on 16 vCPUs (AMD EPYC).", "HSE06 single point (8 atoms, 128 k-points): 17 s on 16 vCPUs (AMD EPYC).", "Together these used 11 vCPU-minutes."]}}